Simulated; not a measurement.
{"formula": "CdMnCr4Se8", "space_group": "F-43m", "property": "band gap", "method": {"name": "HSE06, without phonons or spin–orbit coupling", "program": "dft", "known_error": "In our tests on 44 magnetic insulators of 3d metals, HSE06 missed the measured gap, mostly an edge of absorption, by 0.7 eV on average, and was usually too wide."}, "notes": ["The least direct gap is taken within one spin.", "HSE06's band edges were sought on its k-mesh, at points where the ground state's bands lie at or near their edges, and where its own levels pointed to a narrower gap. So a place that symmetry doesn't fix is usually taken from those bands, and is only rough.", "HSE06 can open a false gap in a magnetic chalcogenide, pnictide or intermetallic compound of V, Cr, Fe, Co or Ni that is really a metal, or make a real gap far too wide: in one of our tests three times the measured one.", "Coordinates of k are in the reciprocal axes of the conventional cell.", "The remaining notes are on the crystal's structure and ground state.", "r²SCAN can choose the wrong magnetic order, or give one to a crystal that really has none."], "caution": "The crystal's structure or ground state is in some doubt; see the notes after the results.", "structure": {"cell": {"a": 10.737}, "sites": [["Cd", "4a", 0, 0, 0], ["Mn", "4c", 0.25, 0.25, 0.25], ["Cr", "16e", 0.6248, 0.6248, 0.6248], ["Se", "16e", 0.3859, 0.3859, 0.3859], ["Se", "16e", 0.8605, 0.8605, 0.8605]], "relaxed_in": "r²SCAN", "starting_structure": "a calculated one from the Materials Project"}, "values": {"band_gap_eV": 1.15, "gap_type": "indirect", "valence_top_at": "Γ", "conduction_bottom_at": "X", "least_direct_gap_eV": 1.76, "least_direct_gap_at": "near k = (0.67, 0, 0)"}, "ground_state": {"method": "r²SCAN", "program": "dft", "energy_above_hull_meV_per_atom": 2, "band_gap_eV": 0.73, "magnetic_order": "ferromagnetic"}, "notes_on_the_results": {"notes": ["Both edges belong to the majority spin.", "The remaining notes are on the crystal's structure and ground state.", "The gap depends on the magnetic order: on the k-points of the final runs in r²SCAN, an order with opposed spins at +16.3 meV per Mn or Cr atom has a gap about 0.4 eV wider than the given order's."]}, "run_times": {"this_property": ["HSE06 single point with band energies, 2 runs (14 atoms, 3×3×3 k-mesh, bands at 5 k-points, spin-polarised): 75 to 97 s each on 16 vCPUs (Intel Xeon).", "PBEsol+U single point, 6 runs (14 atoms, 2×2×2 k-mesh, spin-polarised): 6 to 15 s each on 4 vCPUs (Intel Xeon), summing to 72 s.", "PBEsol+U search for the lowest filling of the orbitals (14 atoms, 2×2×2 k-mesh, spin-polarised, light settings): 15 s on 4 vCPUs (Intel Xeon).", "Together these used 52 vCPU-minutes."]}}